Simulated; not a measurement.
{"formula": "CaSnS2", "space_group": "P2_1/c", "property": "refractive index and optical absorption", "method": {"name": "r²SCAN by independent particles, moved to HSE06's gap, without excitons, local fields, phonons or spin–orbit coupling", "program": "dft", "known_error": "In our tests on 54 crystals with direct gaps over 1.2 eV, it missed the refractive index measured below the gap by 3% on average, while Abbe numbers were about a quarter too high, and absorption near the edge was often only half the measured."}, "notes": ["The onsets share the error of HSE06's gap. In our tests on 150 semiconductors to which it gave 1 to 4 eV, HSE06 missed the measured gap by 0.3 eV on average, and was up to about 1 eV too narrow in ionic ones.", "Coordinates of k are in the reciprocal axes of the conventional cell."], "caution": "Some of these results are doubtful; see the notes after them.", "values": {"refractive_index_at_long_wavelengths": 3.05, "electronic_permittivity": 9.33, "refractive_index_at_589_nm": 3.68, "refractive_index_at_589_nm_by_polarisation": {"along b": 3.51, "at 26° from c": 3.7, "at 22° from a": 3.86}, "birefringence_at_long_wavelengths": 0.084, "birefringence_at_589_nm": 0.357, "abbe_number": null, "onset_of_direct_absorption_at_1_per_μm_eV": 1.48, "onset_above_band_gap_eV": 0.16, "onset_of_direct_absorption_at_10_per_μm_eV": 1.87, "direct_absorption_at_589_nm_per_μm": 15, "efficiency_of_an_ideal_solar_cell_0.5_μm_thick_by_direct_absorption_percent": 27.6}, "structure": {"cell": {"a": 5.816, "b": 11.506, "c": 5.811, "beta": 93.58}, "sites": [["Ca", "4e", 0.0191, 0.1267, 0.2676], ["Sn", "4e", 0.5068, 0.1244, 0.7915], ["S", "4e", 0.0538, 0.1234, 0.7664], ["S", "4e", 0.4802, 0.6474, 0.1575]], "relaxed_in": "r²SCAN", "starting_structure": "a calculated one from the Open Quantum Materials Database"}, "ground_state": {"method": "r²SCAN", "program": "dft", "energy_above_hull_meV_per_atom": 41, "magnetic_order": "none"}, "notes_on_the_results": {"notes": ["Every transition is moved up by 0.20 eV, which makes the least direct gap 1.45 eV, as in HSE06. The band gap in HSE06 is 1.32 eV, and without phonons nothing is absorbed between the two.", "The transition across r²SCAN's least direct gap, at a point near k = (0.45, 0.01, −0.37), is allowed: its Kane energy 2|p|²/m is 1.85 eV, as a mean over polarisations.", "Some polarisation reaches 1 per μm at 1.45 eV, and at 1.68 eV all of them do, a spread of 0.23 eV. The first polarisation lies along c and the last perpendicular to the bc plane, 88° apart.", "Up to 8 eV, the mean ε₂, smoothed by 0.1 eV, has peaks of 9.8 at 3.0 eV and 9.1 at 4.6 eV.", "Light of 589 nm lies above the direct gap, so the index there is the real part of a complex one, which we haven't tested and which can change fast with the wavelength. The mean index doesn't rise from 656 nm to 486, where it is 3.73 and 3.56, so it has no Abbe number.", "Sunlight (AM1.5G) offers 35.5 mA/cm² above the band gap of 1.32 eV, of which a film 500 nm thick on a mirror, with no reflection at its front, absorbs 29.5 by direct transitions. With only the radiative loss of a perfect absorber with that gap, a film's efficiency would be 27.6%.", "Spin–orbit coupling, which is left out, narrows the least direct gap by 0.08 eV, and may move the onsets by as much.", "The remaining notes are on the crystal's structure and ground state.", "At its size, the gap in r²SCAN is typically 20 to 40% too narrow, by our tests, and can be under half the real one."]}, "run_times": {"this_property": ["HSE06 single point with band energies (16 atoms, 48 k-points, bands at 6 k-points): 26 s on 32 vCPUs (Intel Xeon).", "r²SCAN single point with independent-particle optics (16 atoms, 48 k-points, 24-point k-mesh for the optics, 164 bands, k·p interpolation between the k-points): 2.0 min on 4 vCPUs (Intel Xeon).", "r²SCAN single point with independent-particle optics (16 atoms, 48 k-points, 1 k-point for the optics, 44 empty bands): 35 s on 4 vCPUs (Intel Xeon).", "Together these used 24 vCPU-minutes."]}}